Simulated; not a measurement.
{"formula": "Fe2TiSn", "space_group": "P4/mmm", "property": "orbital make-up of the electronic states", "method": {"name": "r²SCAN, with Löwdin's projections of the states", "program": "our DFT code", "known_error": "In our tests on 61 crystals, our DFT code and VASP agreed within 0.05 eV on a centre and 1 point on a share nine times in ten, but another choice of orbitals often changes a share by 10 to 60% of itself, and typically moves a centre by 0.1 eV, or by 0.3 for an early metal's d and 0.7 for a metal's p."}, "notes": ["Our DFT code projects the states on free atoms' orbitals, made orthogonal by Löwdin's method, and our own script averages over energy, so counts and shares are approximate.", "A shell's centre is the mean energy of the middle 80% of its filled states, over all its element's atoms, and its marks are the means around their 10% and 90% points. Its count includes its share of the bonds, so a formally empty shell has one too.", "Energies are from the Fermi level, and states are counted down to −12 eV, or −17 for Ti 3d, Sn 5s and Sn 5p. A shell may have gaps between its marks, so its centre is a mean and needn't be a level. Weight in a distant band can pull a mark far out, and the centre too.", "Densities of states are of both spins, and are converged to about 5%, except beside narrow peaks and in dips. Those at the Fermi level are averaged over about 0.1 eV, so beside a steep edge they take in its tail.", "The rest of the states lies in shells that aren't named, such as most elements' outer s, or in no orbital, as between the atoms. Most metals' empty p shells aren't projected on, so their neighbours' counts and shares take in part of that weight.", "These states are calculated without spin–orbit coupling, which would split Sn 5p.", "The remaining notes are on the crystal's structure and ground state.", "r²SCAN puts the magnetic metals Cr, Fe and Co too low in energy beside many of their compounds, so one that has been made can seem unstable, most of all where that element is among its competing phases.", "r²SCAN can give a metal moments that are too large, or that the real one lacks, and can choose the wrong order."], "caution": "The crystal's structure or ground state is in some doubt; see the notes after the results.", "values": {"filled_shells": {"Fe 3d": {"electrons_per_atom": 6.7, "centre_eV": -2.62, "lower_mark_eV": -4.2, "upper_mark_eV": -0.7}, "Ti 3d": {"electrons_per_atom": 3.0, "centre_eV": -1.81, "lower_mark_eV": -4.5, "upper_mark_eV": -0.4}, "Sn 5s": {"electrons_per_atom": 1.4, "centre_eV": -8.29, "lower_mark_eV": -9.9, "upper_mark_eV": -3.4}, "Sn 5p": {"electrons_per_atom": 3.3, "centre_eV": -3.52, "lower_mark_eV": -5.9, "upper_mark_eV": -0.8}}, "states_at_the_fermi_level_per_eV_per_atom": 0.54, "mean_states_per_eV_per_atom_in_ranges_from_the_fermi_level": {"−1.5 to 0 eV": 0.95, "−0.3 to 0 eV": 0.69, "0 to 0.3 eV": 0.48, "0 to 1.5 eV": 0.78}, "shares_at_the_fermi_level_percent": {"Fe 3d": 45, "Ti 3d": 34, "Sn 5p": 10, "Sn 5s": 1, "the rest": 10}, "states_at_the_fermi_level_per_eV_per_atom_of_its_element": {"Fe 3d": 0.49, "Ti 3d": 0.75, "Sn 5s": 0.019, "Sn 5p": 0.22}}, "structure": {"cell": {"a": 3.99, "c": 3.863}, "sites": [["Fe", "2e", 0, 0.5, 0.5], ["Ti", "1a", 0, 0, 0], ["Sn", "1c", 0.5, 0.5, 0]], "relaxed_in": "r²SCAN", "starting_structure": "a calculated one from the Open Quantum Materials Database"}, "ground_state": {"method": "r²SCAN", "program": "our DFT code", "energy_above_hull_meV_per_atom": 106, "magnetic_order": "ferrimagnetic"}, "notes_on_the_results": {"notes": ["Within 1.5 eV of the Fermi level the density of states, per eV and atom and averaged over about 0.1 eV, is highest (1.50) at the upper end of that range. Within 1.5 eV of the Fermi level it is lowest (0.46) at +0.25 eV.", "The remaining notes are on the crystal's structure and ground state.", "The crystal's relaxation moved far from the starting structure.", "Another structure of this formula, a measured one (COD 1523643) in space group Fm-3m, lies 37 meV per atom below the crystal."]}, "run_times": {"this_property": ["Our DFT code, r²SCAN single point with density of states (4 atoms, 9×9×9 k-mesh, 17×17×17 k-mesh for the density of states, spin-polarised): 64 s on 4 vCPUs (Intel Xeon)."]}}